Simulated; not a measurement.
{"series": "a molecule that takes the H off one passivated site (at H127, a dangling bond on Si, backed by three O) in a stack of SiO₂ on strained Si₀.₇₅Ge₀.₂₅(110), by the molecule", "what_changes": "the molecule", "about": "These values are gathered from the members' own records, and the series may have further members that aren't given here. A pair of members is compared in the methods that have both. The methods disagree on it if two put it in opposite orders, each by more than any stated margin, and it's otherwise too close to tell if one is within that margin. Signs are counted likewise. A percentage is null where the mean size is within the margin. Agreement between methods doesn't show that they're right.", "quantities": [{"quantity": "the barrier from the start, in eV", "methods_and_checks": [{"for": ["HCl", "HF"], "about": "Plane-wave PAW DFT, with waves that fade out about a cutoff of 510 eV and end at 561, the one k-point (¼, ¼, ¼) and 0.01 eV of Gaussian smearing. A learned potential proposed each route, and r²SCAN and HSE06 each relaxed its ends and its elastic band, unless a member's note says otherwise. The other hybrids are single points on HSE06's path, and the other functionals on r²SCAN's. Each member has its own lowest route, so the partner atoms can differ, as well as what the series changes. A route has a start and an end. Each is this route's own local minimum, with the reactants or the products side by side, and their lowest form can lie well under it. A site alone was relaxed once from the clean stack's structure, with no search for lower forms. Against 10 measured activation energies of H₂'s reaction with dangling bonds and of the H's loss, with zero-point terms, HSE06 was 0.35 eV off on average (16% of their size). That missed our marks, but beat predicting no change between like cases. The others' mean misses were: HISS 0.36 eV (17%), r²SCAN 0.39 eV (18%). At the Si and Ge of a channel, its barriers counted from H₂ in the gas were on average 0.33 eV too low (21%), and its energies to free an H atom 0.48 eV too high (18%). Some of the measured barriers count from H₂ dissolved in the oxide, which could move that first error by 0.1 eV (6%) either way. Those are all in Si, SiGe, SiC or SiO₂, and no other material's, passivant's or step's energy was checked."}, {"for": ["H₂", "H₂O", "NH₃"], "about": "Plane-wave PAW DFT, with waves that fade out about a cutoff of 510 eV and end at 561, the one k-point (¼, ¼, ¼) and 0.01 eV of Gaussian smearing. A learned potential proposed each route, and r²SCAN and HSE06 each relaxed its ends and its elastic band, unless a member's note says otherwise. The other hybrids are single points on HSE06's path, and the other functionals on r²SCAN's. Each member has its own lowest route, so the partner atoms can differ, as well as what the series changes. A route has a start and an end. Each is this route's own local minimum, with the reactants or the products side by side, and their lowest form can lie well under it. Against 10 measured activation energies of H₂'s reaction with dangling bonds and of the H's loss, with zero-point terms, HSE06 was 0.35 eV off on average (16% of their size). That missed our marks, but beat predicting no change between like cases. The others' mean misses were: HISS 0.36 eV (17%), r²SCAN 0.39 eV (18%). At the Si and Ge of a channel, its barriers counted from H₂ in the gas were on average 0.33 eV too low (21%), and its energies to free an H atom 0.48 eV too high (18%). Some of the measured barriers count from H₂ dissolved in the oxide, which could move that first error by 0.1 eV (6%) either way. Those are all in Si, SiGe, SiC or SiO₂, and no other material's, passivant's or step's energy was checked."}], "members": [{"member": "HCl", "note": "In HSE06 the program warned that an end may lie above its minimum, which would make the barrier from it too low. In r²SCAN another route's start, with the reactants placed otherwise, lies 0.53 eV under this one's, so the barrier from there is that much higher.", "HSE06": 1.01, "HISS": 1.16, "r²SCAN": 0.99, "r²SCAN+rVV10": 0.99, "RPBE": 0.88}, {"member": "HF", "note": "In r²SCAN another route's end, with the products placed otherwise, lies 0.13 eV under this one's, so the barrier from there is that much higher.", "HSE06": 1.71, "HISS": 1.82, "r²SCAN": 1.57, "r²SCAN+rVV10": 1.55, "RPBE": 1.6}, {"member": "H₂", "HSE06": 2.56, "HISS": 2.73, "r²SCAN": 2.5, "r²SCAN+rVV10": 2.5, "RPBE": 2.47}, {"member": "H₂O", "note": "In HSE06 and r²SCAN an atom over 5 Å away moves by over 0.4 Å between the ends, so the energies may include a change in the stack itself.", "HSE06": 0.89, "HISS": 1.02, "r²SCAN": 0.88, "r²SCAN+rVV10": 0.87, "RPBE": 0.78}, {"member": "NH₃", "note": "In HSE06 and r²SCAN the program warned that an end may lie above its minimum, which would make the barrier from it too low. In HSE06 and r²SCAN an atom over 5 Å away moves by over 0.4 Å between the ends, so the energies may include a change in the stack itself. In HSE06 the path passes a well of at least 0.49 eV, so it is more than one step, and only one of its tops was climbed. In HSE06 the path dips at least 0.18 eV under its start on that side of the top, so the barrier from that dip is higher. In HSE06 the path dips at least 0.43 eV under its end on that side of the top, so the barrier from that dip is higher. In r²SCAN the path passes a well of at least 0.41 eV, so it is more than one step, and only one of its tops was climbed. In r²SCAN the path dips at least 0.24 eV under its start on that side of the top, so the barrier from that dip is higher. In r²SCAN the path dips at least 0.35 eV under its end on that side of the top, so the barrier from that dip is higher. In r²SCAN another route's start, with the reactants placed otherwise, lies 0.36 eV under this one's, so the barrier from there is that much higher.", "HSE06": 0.97, "HISS": 1.15, "r²SCAN": 0.96, "r²SCAN+rVV10": 0.95, "RPBE": 0.81}], "agreement": {"margin": 0.05, "all methods": {"on_each_member's_sign": {"agree": 5, "disagree": 0}, "on_each_pair's_order": {"agree": 8, "disagree": 0, "too_close_to_tell": 2}}, "HISS against HSE06": {"on_each_member's_sign": {"agree": 5, "disagree": 0}, "on_each_pair's_order": {"agree": 9, "disagree": 0, "too_close_to_tell": 1}, "mean_difference": 0.148, "mean_absolute_difference_as_percent_of_the_mean_size": 10.4, "mean_absolute_difference_in_changes_between_members_as_percent_of_their_mean_size": 4.4}, "r²SCAN against HSE06": {"on_each_member's_sign": {"agree": 5, "disagree": 0}, "on_each_pair's_order": {"agree": 9, "disagree": 0, "too_close_to_tell": 1}, "mean_difference": -0.048, "mean_absolute_difference_as_percent_of_the_mean_size": 3.4, "mean_absolute_difference_in_changes_between_members_as_percent_of_their_mean_size": 7.6}, "r²SCAN+rVV10 against HSE06": {"on_each_member's_sign": {"agree": 5, "disagree": 0}, "on_each_pair's_order": {"agree": 9, "disagree": 0, "too_close_to_tell": 1}, "mean_difference": -0.056, "mean_absolute_difference_as_percent_of_the_mean_size": 3.9, "mean_absolute_difference_in_changes_between_members_as_percent_of_their_mean_size": 7.8}, "RPBE against HSE06": {"on_each_member's_sign": {"agree": 5, "disagree": 0}, "on_each_pair's_order": {"agree": 8, "disagree": 0, "too_close_to_tell": 2}, "mean_difference": -0.12, "mean_absolute_difference_as_percent_of_the_mean_size": 8.4, "mean_absolute_difference_in_changes_between_members_as_percent_of_their_mean_size": 3.9}}}, {"quantity": "the reverse barrier, in eV", "methods_and_checks": [{"for": ["HCl", "HF"], "about": "Plane-wave PAW DFT, with waves that fade out about a cutoff of 510 eV and end at 561, the one k-point (¼, ¼, ¼) and 0.01 eV of Gaussian smearing. A learned potential proposed each route, and r²SCAN and HSE06 each relaxed its ends and its elastic band, unless a member's note says otherwise. The other hybrids are single points on HSE06's path, and the other functionals on r²SCAN's. Each member has its own lowest route, so the partner atoms can differ, as well as what the series changes. A route has a start and an end. Each is this route's own local minimum, with the reactants or the products side by side, and their lowest form can lie well under it. A site alone was relaxed once from the clean stack's structure, with no search for lower forms. Against 10 measured activation energies of H₂'s reaction with dangling bonds and of the H's loss, with zero-point terms, HSE06 was 0.35 eV off on average (16% of their size). That missed our marks, but beat predicting no change between like cases. The others' mean misses were: HISS 0.36 eV (17%), r²SCAN 0.39 eV (18%). At the Si and Ge of a channel, its barriers counted from H₂ in the gas were on average 0.33 eV too low (21%), and its energies to free an H atom 0.48 eV too high (18%). Some of the measured barriers count from H₂ dissolved in the oxide, which could move that first error by 0.1 eV (6%) either way. Those are all in Si, SiGe, SiC or SiO₂, and no other material's, passivant's or step's energy was checked."}, {"for": ["H₂", "H₂O", "NH₃"], "about": "Plane-wave PAW DFT, with waves that fade out about a cutoff of 510 eV and end at 561, the one k-point (¼, ¼, ¼) and 0.01 eV of Gaussian smearing. A learned potential proposed each route, and r²SCAN and HSE06 each relaxed its ends and its elastic band, unless a member's note says otherwise. The other hybrids are single points on HSE06's path, and the other functionals on r²SCAN's. Each member has its own lowest route, so the partner atoms can differ, as well as what the series changes. A route has a start and an end. Each is this route's own local minimum, with the reactants or the products side by side, and their lowest form can lie well under it. Against 10 measured activation energies of H₂'s reaction with dangling bonds and of the H's loss, with zero-point terms, HSE06 was 0.35 eV off on average (16% of their size). That missed our marks, but beat predicting no change between like cases. The others' mean misses were: HISS 0.36 eV (17%), r²SCAN 0.39 eV (18%). At the Si and Ge of a channel, its barriers counted from H₂ in the gas were on average 0.33 eV too low (21%), and its energies to free an H atom 0.48 eV too high (18%). Some of the measured barriers count from H₂ dissolved in the oxide, which could move that first error by 0.1 eV (6%) either way. Those are all in Si, SiGe, SiC or SiO₂, and no other material's, passivant's or step's energy was checked."}], "members": [{"member": "HCl", "note": "In HSE06 the program warned that an end may lie above its minimum, which would make the barrier from it too low. In r²SCAN another route's start, with the reactants placed otherwise, lies 0.53 eV under this one's, so the barrier from there is that much higher.", "HSE06": 2.54, "HISS": 2.67, "r²SCAN": 2.51, "r²SCAN+rVV10": 2.5, "RPBE": 2.49}, {"member": "HF", "note": "In r²SCAN another route's end, with the products placed otherwise, lies 0.13 eV under this one's, so the barrier from there is that much higher.", "HSE06": 2.45, "HISS": 2.64, "r²SCAN": 2.45, "r²SCAN+rVV10": 2.43, "RPBE": 2.28}, {"member": "H₂", "HSE06": 2.45, "HISS": 2.63, "r²SCAN": 2.41, "r²SCAN+rVV10": 2.41, "RPBE": 2.32}, {"member": "H₂O", "note": "In HSE06 and r²SCAN an atom over 5 Å away moves by over 0.4 Å between the ends, so the energies may include a change in the stack itself.", "HSE06": 2.09, "HISS": 2.29, "r²SCAN": 2.12, "r²SCAN+rVV10": 2.1, "RPBE": 1.96}, {"member": "NH₃", "note": "In HSE06 and r²SCAN the program warned that an end may lie above its minimum, which would make the barrier from it too low. In HSE06 and r²SCAN an atom over 5 Å away moves by over 0.4 Å between the ends, so the energies may include a change in the stack itself. In HSE06 the path passes a well of at least 0.49 eV, so it is more than one step, and only one of its tops was climbed. In HSE06 the path dips at least 0.18 eV under its start on that side of the top, so the barrier from that dip is higher. In HSE06 the path dips at least 0.43 eV under its end on that side of the top, so the barrier from that dip is higher. In r²SCAN the path passes a well of at least 0.41 eV, so it is more than one step, and only one of its tops was climbed. In r²SCAN the path dips at least 0.24 eV under its start on that side of the top, so the barrier from that dip is higher. In r²SCAN the path dips at least 0.35 eV under its end on that side of the top, so the barrier from that dip is higher. In r²SCAN another route's start, with the reactants placed otherwise, lies 0.36 eV under this one's, so the barrier from there is that much higher.", "HSE06": 1.55, "HISS": 1.76, "r²SCAN": 1.55, "r²SCAN+rVV10": 1.54, "RPBE": 1.35}], "agreement": {"margin": 0.05, "all methods": {"on_each_member's_sign": {"agree": 5, "disagree": 0}, "on_each_pair's_order": {"agree": 7, "disagree": 0, "too_close_to_tell": 3}}, "HISS against HSE06": {"on_each_member's_sign": {"agree": 5, "disagree": 0}, "on_each_pair's_order": {"agree": 7, "disagree": 0, "too_close_to_tell": 3}, "mean_difference": 0.182, "mean_absolute_difference_as_percent_of_the_mean_size": 8.2, "mean_absolute_difference_in_changes_between_members_as_percent_of_their_mean_size": 7.7}, "r²SCAN against HSE06": {"on_each_member's_sign": {"agree": 5, "disagree": 0}, "on_each_pair's_order": {"agree": 9, "disagree": 0, "too_close_to_tell": 1}, "mean_difference": -0.008, "mean_absolute_difference_as_percent_of_the_mean_size": 0.9, "mean_absolute_difference_in_changes_between_members_as_percent_of_their_mean_size": 7.3}, "r²SCAN+rVV10 against HSE06": {"on_each_member's_sign": {"agree": 5, "disagree": 0}, "on_each_pair's_order": {"agree": 9, "disagree": 0, "too_close_to_tell": 1}, "mean_difference": -0.02, "mean_absolute_difference_as_percent_of_the_mean_size": 1.1, "mean_absolute_difference_in_changes_between_members_as_percent_of_their_mean_size": 5.6}, "RPBE against HSE06": {"on_each_member's_sign": {"agree": 5, "disagree": 0}, "on_each_pair's_order": {"agree": 9, "disagree": 0, "too_close_to_tell": 1}, "mean_difference": -0.136, "mean_absolute_difference_as_percent_of_the_mean_size": 6.1, "mean_absolute_difference_in_changes_between_members_as_percent_of_their_mean_size": 14.5}}}, {"quantity": "the reaction energy, in eV", "methods_and_checks": [{"for": ["HCl", "HF"], "about": "Plane-wave PAW DFT, with waves that fade out about a cutoff of 510 eV and end at 561, the one k-point (¼, ¼, ¼) and 0.01 eV of Gaussian smearing. A learned potential proposed each route, and r²SCAN and HSE06 each relaxed its ends and its elastic band, unless a member's note says otherwise. The other hybrids are single points on HSE06's path, and the other functionals on r²SCAN's. Each member has its own lowest route, so the partner atoms can differ, as well as what the series changes. A route has a start and an end. Each is this route's own local minimum, with the reactants or the products side by side, and their lowest form can lie well under it. A site alone was relaxed once from the clean stack's structure, with no search for lower forms. Against 10 measured activation energies of H₂'s reaction with dangling bonds and of the H's loss, with zero-point terms, HSE06 was 0.35 eV off on average (16% of their size). That missed our marks, but beat predicting no change between like cases. The others' mean misses were: HISS 0.36 eV (17%), r²SCAN 0.39 eV (18%). At the Si and Ge of a channel, its barriers counted from H₂ in the gas were on average 0.33 eV too low (21%), and its energies to free an H atom 0.48 eV too high (18%). Some of the measured barriers count from H₂ dissolved in the oxide, which could move that first error by 0.1 eV (6%) either way. Those are all in Si, SiGe, SiC or SiO₂, and no other material's, passivant's or step's energy was checked."}, {"for": ["H₂", "H₂O", "NH₃"], "about": "Plane-wave PAW DFT, with waves that fade out about a cutoff of 510 eV and end at 561, the one k-point (¼, ¼, ¼) and 0.01 eV of Gaussian smearing. A learned potential proposed each route, and r²SCAN and HSE06 each relaxed its ends and its elastic band, unless a member's note says otherwise. The other hybrids are single points on HSE06's path, and the other functionals on r²SCAN's. Each member has its own lowest route, so the partner atoms can differ, as well as what the series changes. A route has a start and an end. Each is this route's own local minimum, with the reactants or the products side by side, and their lowest form can lie well under it. Against 10 measured activation energies of H₂'s reaction with dangling bonds and of the H's loss, with zero-point terms, HSE06 was 0.35 eV off on average (16% of their size). That missed our marks, but beat predicting no change between like cases. The others' mean misses were: HISS 0.36 eV (17%), r²SCAN 0.39 eV (18%). At the Si and Ge of a channel, its barriers counted from H₂ in the gas were on average 0.33 eV too low (21%), and its energies to free an H atom 0.48 eV too high (18%). Some of the measured barriers count from H₂ dissolved in the oxide, which could move that first error by 0.1 eV (6%) either way. Those are all in Si, SiGe, SiC or SiO₂, and no other material's, passivant's or step's energy was checked."}], "members": [{"member": "HCl", "note": "In HSE06 the program warned that an end may lie above its minimum, which would make the barrier from it too low. In r²SCAN another route's start, with the reactants placed otherwise, lies 0.53 eV under this one's, so the barrier from there is that much higher.", "HSE06": -1.53, "HISS": -1.51, "r²SCAN": -1.52, "r²SCAN+rVV10": -1.5, "RPBE": -1.61}, {"member": "HF", "note": "In r²SCAN another route's end, with the products placed otherwise, lies 0.13 eV under this one's, so the barrier from there is that much higher.", "HSE06": -0.74, "HISS": -0.82, "r²SCAN": -0.88, "r²SCAN+rVV10": -0.88, "RPBE": -0.68}, {"member": "H₂", "HSE06": 0.11, "HISS": 0.1, "r²SCAN": 0.09, "r²SCAN+rVV10": 0.09, "RPBE": 0.15}, {"member": "H₂O", "note": "In HSE06 and r²SCAN an atom over 5 Å away moves by over 0.4 Å between the ends, so the energies may include a change in the stack itself.", "HSE06": -1.2, "HISS": -1.27, "r²SCAN": -1.25, "r²SCAN+rVV10": -1.23, "RPBE": -1.18}, {"member": "NH₃", "note": "In HSE06 and r²SCAN the program warned that an end may lie above its minimum, which would make the barrier from it too low. In HSE06 and r²SCAN an atom over 5 Å away moves by over 0.4 Å between the ends, so the energies may include a change in the stack itself. In HSE06 the path passes a well of at least 0.49 eV, so it is more than one step, and only one of its tops was climbed. In HSE06 the path dips at least 0.18 eV under its start on that side of the top, so the barrier from that dip is higher. In HSE06 the path dips at least 0.43 eV under its end on that side of the top, so the barrier from that dip is higher. In r²SCAN the path passes a well of at least 0.41 eV, so it is more than one step, and only one of its tops was climbed. In r²SCAN the path dips at least 0.24 eV under its start on that side of the top, so the barrier from that dip is higher. In r²SCAN the path dips at least 0.35 eV under its end on that side of the top, so the barrier from that dip is higher. In r²SCAN another route's start, with the reactants placed otherwise, lies 0.36 eV under this one's, so the barrier from there is that much higher.", "HSE06": -0.58, "HISS": -0.61, "r²SCAN": -0.59, "r²SCAN+rVV10": -0.58, "RPBE": -0.54}], "agreement": {"margin": 0.05, "all methods": {"on_each_member's_sign": {"agree": 5, "disagree": 0}, "on_each_pair's_order": {"agree": 10, "disagree": 0}}, "HISS against HSE06": {"on_each_member's_sign": {"agree": 5, "disagree": 0}, "on_each_pair's_order": {"agree": 10, "disagree": 0}, "mean_difference": -0.034, "mean_absolute_difference_as_percent_of_the_mean_size": 5.0, "mean_absolute_difference_in_changes_between_members_as_percent_of_their_mean_size": 6.7}, "r²SCAN against HSE06": {"on_each_member's_sign": {"agree": 5, "disagree": 0}, "on_each_pair's_order": {"agree": 10, "disagree": 0}, "mean_difference": -0.042, "mean_absolute_difference_as_percent_of_the_mean_size": 5.5, "mean_absolute_difference_in_changes_between_members_as_percent_of_their_mean_size": 8.7}, "r²SCAN+rVV10 against HSE06": {"on_each_member's_sign": {"agree": 5, "disagree": 0}, "on_each_pair's_order": {"agree": 10, "disagree": 0}, "mean_difference": -0.032, "mean_absolute_difference_as_percent_of_the_mean_size": 5.3, "mean_absolute_difference_in_changes_between_members_as_percent_of_their_mean_size": 9.5}, "RPBE against HSE06": {"on_each_member's_sign": {"agree": 5, "disagree": 0}, "on_each_pair's_order": {"agree": 10, "disagree": 0}, "mean_difference": 0.016, "mean_absolute_difference_as_percent_of_the_mean_size": 5.8, "mean_absolute_difference_in_changes_between_members_as_percent_of_their_mean_size": 7.7}}}, {"quantity": "the top's height over the separated reactants, with the site neutral, any molecule in the gas and any carrier at the band edge of Si₀.₇₅Ge₀.₂₅, in eV", "methods_and_checks": [{"for": ["HCl", "HF"], "about": "Plane-wave PAW DFT, with waves that fade out about a cutoff of 510 eV and end at 561, the one k-point (¼, ¼, ¼) and 0.01 eV of Gaussian smearing. A learned potential proposed each route, and r²SCAN and HSE06 each relaxed its ends and its elastic band, unless a member's note says otherwise. The other hybrids are single points on HSE06's path, and the other functionals on r²SCAN's. Each member has its own lowest route, so the partner atoms can differ, as well as what the series changes. A route has a start and an end. Each is this route's own local minimum, with the reactants or the products side by side, and their lowest form can lie well under it. A site alone was relaxed once from the clean stack's structure, with no search for lower forms. Against 10 measured activation energies of H₂'s reaction with dangling bonds and of the H's loss, with zero-point terms, HSE06 was 0.35 eV off on average (16% of their size). That missed our marks, but beat predicting no change between like cases. The others' mean misses were: HISS 0.36 eV (17%), r²SCAN 0.39 eV (18%). At the Si and Ge of a channel, its barriers counted from H₂ in the gas were on average 0.33 eV too low (21%), and its energies to free an H atom 0.48 eV too high (18%). Some of the measured barriers count from H₂ dissolved in the oxide, which could move that first error by 0.1 eV (6%) either way. Those are all in Si, SiGe, SiC or SiO₂, and no other material's, passivant's or step's energy was checked."}, {"for": ["H₂", "H₂O", "NH₃"], "about": "Plane-wave PAW DFT, with waves that fade out about a cutoff of 510 eV and end at 561, the one k-point (¼, ¼, ¼) and 0.01 eV of Gaussian smearing. A learned potential proposed each route, and r²SCAN and HSE06 each relaxed its ends and its elastic band, unless a member's note says otherwise. The other hybrids are single points on HSE06's path, and the other functionals on r²SCAN's. Each member has its own lowest route, so the partner atoms can differ, as well as what the series changes. A route has a start and an end. Each is this route's own local minimum, with the reactants or the products side by side, and their lowest form can lie well under it. Against 10 measured activation energies of H₂'s reaction with dangling bonds and of the H's loss, with zero-point terms, HSE06 was 0.35 eV off on average (16% of their size). That missed our marks, but beat predicting no change between like cases. The others' mean misses were: HISS 0.36 eV (17%), r²SCAN 0.39 eV (18%). At the Si and Ge of a channel, its barriers counted from H₂ in the gas were on average 0.33 eV too low (21%), and its energies to free an H atom 0.48 eV too high (18%). Some of the measured barriers count from H₂ dissolved in the oxide, which could move that first error by 0.1 eV (6%) either way. Those are all in Si, SiGe, SiC or SiO₂, and no other material's, passivant's or step's energy was checked."}], "members": [{"member": "HCl", "note": "In HSE06 the program warned that an end may lie above its minimum, which would make the barrier from it too low. In r²SCAN another route's start, with the reactants placed otherwise, lies 0.53 eV under this one's, so the barrier from there is that much higher.", "HSE06": 2.3, "HISS": 2.31, "r²SCAN": 1.98, "r²SCAN+rVV10": 1.68, "RPBE": 2.87}, {"member": "HF", "note": "In r²SCAN another route's end, with the products placed otherwise, lies 0.13 eV under this one's, so the barrier from there is that much higher.", "HSE06": 1.53, "HISS": 1.59, "r²SCAN": 1.24, "r²SCAN+rVV10": 1.08, "RPBE": 1.78}, {"member": "H₂", "HSE06": 2.73, "HISS": 2.86, "r²SCAN": 2.62, "r²SCAN+rVV10": 2.51, "RPBE": 2.87}, {"member": "H₂O", "note": "In HSE06 and r²SCAN an atom over 5 Å away moves by over 0.4 Å between the ends, so the energies may include a change in the stack itself.", "HSE06": 1.46, "HISS": 1.51, "r²SCAN": 1.21, "r²SCAN+rVV10": 0.99, "RPBE": 1.89}, {"member": "NH₃", "note": "In HSE06 and r²SCAN the program warned that an end may lie above its minimum, which would make the barrier from it too low. In HSE06 and r²SCAN an atom over 5 Å away moves by over 0.4 Å between the ends, so the energies may include a change in the stack itself. In HSE06 the path passes a well of at least 0.49 eV, so it is more than one step, and only one of its tops was climbed. In HSE06 the path dips at least 0.18 eV under its start on that side of the top, so the barrier from that dip is higher. In HSE06 the path dips at least 0.43 eV under its end on that side of the top, so the barrier from that dip is higher. In r²SCAN the path passes a well of at least 0.41 eV, so it is more than one step, and only one of its tops was climbed. In r²SCAN the path dips at least 0.24 eV under its start on that side of the top, so the barrier from that dip is higher. In r²SCAN the path dips at least 0.35 eV under its end on that side of the top, so the barrier from that dip is higher. In r²SCAN another route's start, with the reactants placed otherwise, lies 0.36 eV under this one's, so the barrier from there is that much higher.", "HSE06": 1.81, "HISS": 1.88, "r²SCAN": 1.52, "r²SCAN+rVV10": 1.26, "RPBE": 2.27}], "agreement": {"margin": 0.05, "all methods": {"on_each_member's_sign": {"agree": 5, "disagree": 0}, "on_each_pair's_order": {"agree": 8, "disagree": 1, "too_close_to_tell": 1}}, "HISS against HSE06": {"on_each_member's_sign": {"agree": 5, "disagree": 0}, "on_each_pair's_order": {"agree": 10, "disagree": 0}, "mean_difference": 0.064, "mean_absolute_difference_as_percent_of_the_mean_size": 3.3, "mean_absolute_difference_in_changes_between_members_as_percent_of_their_mean_size": 7.9}, "r²SCAN against HSE06": {"on_each_member's_sign": {"agree": 5, "disagree": 0}, "on_each_pair's_order": {"agree": 9, "disagree": 0, "too_close_to_tell": 1}, "mean_difference": -0.252, "mean_absolute_difference_as_percent_of_the_mean_size": 12.8, "mean_absolute_difference_in_changes_between_members_as_percent_of_their_mean_size": 13.9}, "r²SCAN+rVV10 against HSE06": {"on_each_member's_sign": {"agree": 5, "disagree": 0}, "on_each_pair's_order": {"agree": 10, "disagree": 0}, "mean_difference": -0.462, "mean_absolute_difference_as_percent_of_the_mean_size": 23.5, "mean_absolute_difference_in_changes_between_members_as_percent_of_their_mean_size": 27.2}, "RPBE against HSE06": {"on_each_member's_sign": {"agree": 5, "disagree": 0}, "on_each_pair's_order": {"agree": 8, "disagree": 1, "too_close_to_tell": 1}, "mean_difference": 0.37, "mean_absolute_difference_as_percent_of_the_mean_size": 18.8, "mean_absolute_difference_in_changes_between_members_as_percent_of_their_mean_size": 32.3}}}, {"quantity": "the reaction energy between the separated reactants and products, in eV", "methods_and_checks": ["Plane-wave PAW DFT, with waves that fade out about a cutoff of 510 eV and end at 561, the one k-point (¼, ¼, ¼) and 0.01 eV of Gaussian smearing. A learned potential proposed each route, and r²SCAN and HSE06 each relaxed its ends and its elastic band, unless a member's note says otherwise. The other hybrids are single points on HSE06's path, and the other functionals on r²SCAN's. Each member has its own lowest route, so the partner atoms can differ, as well as what the series changes. A route has a start and an end. Each is this route's own local minimum, with the reactants or the products side by side, and their lowest form can lie well under it. A site alone was relaxed once from the clean stack's structure, with no search for lower forms. Against 10 measured activation energies of H₂'s reaction with dangling bonds and of the H's loss, with zero-point terms, HSE06 was 0.35 eV off on average (16% of their size). That missed our marks, but beat predicting no change between like cases. The others' mean misses were: HISS 0.36 eV (17%), r²SCAN 0.39 eV (18%). At the Si and Ge of a channel, its barriers counted from H₂ in the gas were on average 0.33 eV too low (21%), and its energies to free an H atom 0.48 eV too high (18%). Some of the measured barriers count from H₂ dissolved in the oxide, which could move that first error by 0.1 eV (6%) either way. Those are all in Si, SiGe, SiC or SiO₂, and no other material's, passivant's or step's energy was checked."], "members": [{"member": "HCl", "note": "In HSE06 the program warned that an end may lie above its minimum, which would make the barrier from it too low. In r²SCAN another route's start, with the reactants placed otherwise, lies 0.53 eV under this one's, so the barrier from there is that much higher.", "HSE06": -0.4, "HISS": -0.48, "r²SCAN": -0.64, "r²SCAN+rVV10": -0.83, "RPBE": 0.0}, {"member": "HF", "note": "In r²SCAN another route's end, with the products placed otherwise, lies 0.13 eV under this one's, so the barrier from there is that much higher.", "HSE06": -1.24, "HISS": -1.32, "r²SCAN": -1.45, "r²SCAN+rVV10": -1.5, "RPBE": -1.11}], "agreement": {"margin": 0.05, "all methods": {"on_each_member's_sign": {"agree": 1, "disagree": 0, "too_close_to_tell": 1}, "on_each_pair's_order": {"agree": 1, "disagree": 0}}, "HISS against HSE06": {"on_each_member's_sign": {"agree": 2, "disagree": 0}, "on_each_pair's_order": {"agree": 1, "disagree": 0}, "mean_difference": -0.08, "mean_absolute_difference_as_percent_of_the_mean_size": 9.8, "mean_absolute_difference_in_changes_between_members_as_percent_of_their_mean_size": 0.0}, "r²SCAN against HSE06": {"on_each_member's_sign": {"agree": 2, "disagree": 0}, "on_each_pair's_order": {"agree": 1, "disagree": 0}, "mean_difference": -0.225, "mean_absolute_difference_as_percent_of_the_mean_size": 27.4, "mean_absolute_difference_in_changes_between_members_as_percent_of_their_mean_size": 3.6}, "r²SCAN+rVV10 against HSE06": {"on_each_member's_sign": {"agree": 2, "disagree": 0}, "on_each_pair's_order": {"agree": 1, "disagree": 0}, "mean_difference": -0.345, "mean_absolute_difference_as_percent_of_the_mean_size": 42.1, "mean_absolute_difference_in_changes_between_members_as_percent_of_their_mean_size": 20.2}, "RPBE against HSE06": {"on_each_member's_sign": {"agree": 1, "disagree": 0, "too_close_to_tell": 1}, "on_each_pair's_order": {"agree": 1, "disagree": 0}, "mean_difference": 0.265, "mean_absolute_difference_as_percent_of_the_mean_size": 32.3, "mean_absolute_difference_in_changes_between_members_as_percent_of_their_mean_size": 32.1}}}]}